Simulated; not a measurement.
{"formula": "Na3In3CrBr8", "space_group": "C2/m", "property": "band gap", "method": {"name": "HSE06, without phonons or spin–orbit coupling", "program": "dft", "known_error": "In our tests on 44 magnetic insulators of 3d metals, HSE06 missed the measured gap, mostly an edge of absorption, by 0.7 eV on average, and was usually too wide."}, "notes": ["The least direct gap is taken within one spin.", "HSE06's band edges were sought on its k-mesh, at points where the ground state's bands lie at or near their edges, and where its own levels pointed to a narrower gap. So a place that symmetry doesn't fix is usually taken from those bands, and is only rough.", "Excitations within a partly filled d shell can absorb light far below this gap.", "HSE06 with spin–orbit coupling isn't set up here for magnets.", "Spin–orbit coupling, which is left out, may change this gap.", "Coordinates of k are in the reciprocal axes of the conventional cell.", "The remaining notes are on the crystal's structure and ground state.", "r²SCAN+U+rVV10 can choose the wrong magnetic order, or give one to a crystal that really has none.", "With a U, an order of the d orbitals can distort a crystal far more than it really does."], "caution": "The crystal's structure or ground state is in some doubt; see the notes after the results.", "values": {"band_gap_eV": 2.66, "gap_type": "between opposite spins", "valence_top_at": "zone-boundary point k = (0, 0, 0.5)", "conduction_bottom_at": "near k = (0.01, 0.49, −0.5)", "least_direct_gap_eV": 2.79, "least_direct_gap_at": "near k = (0, 0.46, 0.49)", "band_gap_with_spin_orbit_eV": null, "sizes_of_the_largest_moments_within_atomic_spheres_μB": {"Cr": 3.6}}, "structure": {"cell": {"a": 14.575, "b": 8.324, "c": 9.087, "beta": 122.22}, "sites": [["Na", "2a", 0, 0, 0], ["Na", "4e", 0.25, 0.25, 0], ["In", "2d", 0, 0.5, 0.5], ["In", "4f", 0.25, 0.25, 0.5], ["Cr", "2b", 0, 0.5, 0], ["Br", "4i", 0.2377, 0, 0.2138], ["Br", "4i", 0.2562, 0, 0.7785], ["Br", "8j", 0.0101, 0.2786, 0.8084]], "relaxed_in": "r²SCAN+U+rVV10 (U = 1 eV on Cr)", "starting_structure": "a calculated one from the Alexandria database"}, "ground_state": {"method": "r²SCAN+U+rVV10", "program": "dft", "energy_above_hull_meV_per_atom": 58, "band_gap_eV": 1.28, "magnetic_order": "ferromagnetic", "kind_of_order_is_decided_in_this_method": false}, "notes_on_the_results": {"notes": ["The valence top is in the minority spin, and the conduction bottom in the other.", "The remaining notes are on the crystal's structure and ground state.", "The crystal's relaxation began in space group R-3m with 15 atoms in the primitive cell, and didn't keep that symmetry.", "The magnetic order is undecided, since the lowest states are too close to rank with confidence. The spins lie 8.3 Å or more apart and hardly couple, so they would be paramagnetic at all but the lowest temperatures.", "The gap depends on the order: in r²SCAN+U+rVV10 and on the same k-points, another state, with opposed spins and no net moment, has a gap that is 0.09 eV wider."]}, "run_times": {"this_property": ["HSE06 single point with band energies (15 atoms, 16 k-points, bands at 5 k-points, spin-polarised): 39 s on 16 vCPUs (Intel Xeon)."]}}